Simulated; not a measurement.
{"subject": "Diffusion of Zn in place of Cu, with one Cu vacancy, along the (112)[1-10] symmetric tilt boundary of CuAl2 (θ phase)", "series": ["Vacancies, alone or with a guest, diffusing along the (112)[1-10] symmetric tilt boundary of CuAl2 (θ phase), in which the moving element changes", "Diffusion of Zn in place of Cu, with one Cu vacancy, along grain boundaries of CuAl2 (θ phase), in which the boundary changes"], "method": "Plane-wave PAW r²SCAN, at a cutoff of 450 eV, with no spin–orbit coupling, zero-point energy, tunnelling or entropy. The periodic cell has 138 sites and one defect, 9.8 Å from its images. Its size is fixed, as are the atoms at its second boundary, 12.1 Å away. The perfect crystal's cell has 96 sites, and meshes that are about as dense. A learned potential proposed the defect's forms and the hops between them, some of several atoms at once, within about 4.5 Å of the boundary. An optimiser of ours then relaxed on r²SCAN's forces the forms that might be lowest, and the forms and saddles of the lowest routes, aiming at 0.03 eV/Å, on 6 k-points and with a Gaussian smearing of 0.25 eV. Those runs had no spin. It passed by those of the host's hops that the potential, corrected by the case's DFT results, put about 0.3 eV or more under their route's top. Hops in which atoms pass from site to site in a ring round the cell, or that take an antisite about half its width from the rest of the defect, were left out. Each relaxed hop was traced from end to end, in steps that move no atom by more than about 1 Å, so a short one may have no points but its ends and its top. No frequencies were calculated. Each energy is a single point on 31 k-points, with a search for lower electronic states, extrapolated from a smearing of 0.15 eV. There the program solves a few k-points and interpolates to the rest, and the search's trials take a coarser mesh. The other methods are such single points on r²SCAN's deciding structures, on 31 k-points, scaled to their own volume of CuAl2: PBEsol (360 eV, lengths × 1.0011) and RPBE (360 eV, lengths × 1.0199). Lengths, charges and moments are r²SCAN's. A route is a chain of hops that carries Zn on without end, at least partly along the named direction, and its migration barrier is its highest point over that defect's lowest form. A guest and its vacancy or extra atom travel together, within about half the cell's width, so routes on which they part are left out. Of the host's atoms only Cu was sent from site to site, so forms and routes with antisites weren't sought, though any that turned up count. They could raise or lower the barrier. Each migration barrier counts from the lowest state in its own cell, so where the boundary binds the mover it can have a higher one than the crystal and still carry more.", "known_errors": "In random cases without a gap, a second search, twice as hard and on another potential, changed the easiest direction's value by 0.03 eV on average (2% of the mean value), and by over 0.1 eV in 4 of 32, and the other direction's by 0.02 eV on average (1% of the mean value), and by over 0.1 eV in 3 of 32. In tests, mostly of metals' grain boundaries, a new search in a cell of about twice the area changed the easiest direction's value by 0.15 eV on average (8% of the mean value), and by over 0.1 eV in 7 of 12, and the other direction's by 0.13 eV on average (6% of the mean value), and by over 0.1 eV in 3 of 11. One ordered boundary or interface at 0 K isn't a real one, which is more disordered and has many routes. ", "lab_check": "Too few measurements could be compared to pass or fail our migration barriers in conducting compounds. The mean error of r²SCAN was 1.56 eV for 3 loosely measured activation energies of guests in films of TiN (205% of their size, with all of ours too high). Such measurements disagree widely, and a film may have open gaps between its grains.", "clean_boundary": {"method": "r²SCAN", "crystal": "θ phase", "disorientation_deg": 59.03, "energy_J_m2": 0.232, "excess_volume_A": 0.06, "roomiest_hole_radius_A": 2.33, "roomiest_hole_radius_in_the_bulk_A": 1.85, "repeat_in_coincidence_cells": 2, "found_by": "A search of 14,672 trials on interatomic potentials, ranked by the learned PET-MAD, varied the grains' slide, the boundary's number of atoms and its repeat, at the crystal's composition. r²SCAN relaxed the lowest candidates, and this is the lowest of those that ended soundly, or the simplest that ties with it."}, "doubts": ["At the boundary a lone Cu vacancy's lowest route passes through antisites in r²SCAN. Those weren't sought systematically beside the guest, so the guest's barrier may be too high, and its values don't compare with that vacancy's.", "Some of these results are doubtful; see the notes after them."], "in_the_perfect_crystal": [{"defect": "Zn in place of Cu, with one Cu vacancy", "searched": {"PET-MAD": {"starts": 111, "forms": 45, "paths": 220}, "r²SCAN": {"forms": 12, "paths": 3, "further_tops_looked_at": 3}}, "forms": [{"form": "A", "Zn": {"neighbours_A": {"Cu": [2.51], "Al": [2.55, 2.55, 2.55, 2.55, 2.66, 2.66, 2.66, 2.66]}, "next_atom_beyond_those_A": 4.07, "Voronoi_volume_A3": 14.4, "from_the_nearest_Cu_site_A": 0.16, "Bader_charge_e": -1.83}, "emptiest_Cu_site_before_it_was_emptied": {"neighbours_A": {"Cu": [2.4, 2.4], "Al": [2.56, 2.56, 2.56, 2.56, 2.56, 2.56, 2.56, 2.56]}, "next_atom_beyond_those_A": 4.24, "Voronoi_volume_A3": 12.1}, "nearest_atom_to_that_site_now_A": 2.24, "Zn_to_that_A": 2.24, "over_the_lowest_form_eV": {"r²SCAN": 0.0}}, {"form": "B", "Zn": {"neighbours_A": {"Cu": [2.38, 2.39], "Al": [2.62, 2.62, 2.62, 2.63, 2.63, 2.63, 2.64, 2.64]}, "next_atom_beyond_those_A": 4.23, "Voronoi_volume_A3": 12.9, "from_the_nearest_Cu_site_A": 0.01, "Bader_charge_e": -1.42}, "emptiest_Cu_site_before_it_was_emptied": {"neighbours_A": {"Cu": [2.4, 2.4], "Al": [2.56, 2.56, 2.56, 2.56, 2.56, 2.56, 2.56, 2.56]}, "next_atom_beyond_those_A": 4.24, "Voronoi_volume_A3": 12.1}, "nearest_atom_to_that_site_now_A": 2.34, "Zn_to_that_A": 4.23, "over_the_lowest_form_eV": {"r²SCAN": 0.03}}, {"form": "C", "Zn": {"neighbours_A": {"Cu": [2.44, 2.75], "Al": [2.61, 2.71, 2.78, 2.82, 2.94, 3.0, 3.02, 3.06]}, "next_atom_beyond_those_A": 3.2, "Voronoi_volume_A3": 16.6, "from_the_nearest_Cu_site_A": 2.35, "Bader_charge_e": -0.32}, "antisites": ["Al on Cu, 4.2 Å from the empty site", "Zn on Al, 2.6 Å from the empty site"], "element_of_the_empty_site": "Cu", "emptiest_Cu_site_before_it_was_emptied": {"neighbours_A": {"Cu": [2.4, 2.4], "Al": [2.56, 2.56, 2.56, 2.56, 2.56, 2.56, 2.56, 2.56]}, "next_atom_beyond_those_A": 4.24, "Voronoi_volume_A3": 12.1}, "nearest_atom_to_that_site_now_A": 0.07, "Zn_to_that_A": 2.68, "host_atoms_well_off_their_sites": 1, "over_the_lowest_form_eV": {"r²SCAN": 0.48}}, {"form": "D", "Zn": {"neighbours_A": {"Cu": [2.46, 2.66], "Al": [2.7, 2.7, 2.73, 2.86, 2.98, 3.01, 3.04, 3.08, 3.12]}, "next_atom_beyond_those_A": 3.3, "Voronoi_volume_A3": 16.8, "from_the_nearest_Cu_site_A": 2.29, "Bader_charge_e": -0.27}, "antisites": ["Al on Cu, 4.9 Å from the empty site", "Zn on Al, 2.6 Å from the empty site"], "element_of_the_empty_site": "Cu", "emptiest_Cu_site_before_it_was_emptied": {"neighbours_A": {"Cu": [2.4, 2.4], "Al": [2.56, 2.56, 2.56, 2.56, 2.56, 2.56, 2.56, 2.56]}, "next_atom_beyond_those_A": 4.24, "Voronoi_volume_A3": 12.1}, "nearest_atom_to_that_site_now_A": 0.1, "Zn_to_that_A": 2.79, "host_atoms_well_off_their_sites": 1, "over_the_lowest_form_eV": {"r²SCAN": 0.49}}, {"form": "E", "Zn": {"neighbours_A": {"Cu": [2.37, 2.4], "Al": [2.58, 2.58, 2.6, 2.6, 2.68, 2.69, 2.69]}, "next_atom_beyond_those_A": 4.13, "Voronoi_volume_A3": 15.1, "from_the_nearest_Cu_site_A": 0.14, "Bader_charge_e": -1.17}, "antisites": ["Al on Cu, 2.6 Å from the empty site"], "element_of_the_empty_site": "Al", "emptiest_Cu_site_before_it_was_emptied": {"neighbours_A": {"Cu": [2.4, 2.4], "Al": [2.56, 2.56, 2.56, 2.56, 2.56, 2.56, 2.56, 2.56]}, "next_atom_beyond_those_A": 4.24, "Voronoi_volume_A3": 12.1}, "nearest_atom_to_that_site_now_A": 0.25, "Zn_to_that_A": 4.74, "host_atoms_well_off_their_sites": 1, "over_the_lowest_form_eV": {"r²SCAN": 0.59}}], "main_hops": [{"hop": 1, "between_forms": ["D", "E"], "atoms_that_move_A": [["Zn", 2.16]], "Zn_at_the_top": {"neighbours_A": {"Cu": [2.37, 2.77], "Al": [2.5, 2.53, 2.65, 2.66]}, "next_atom_beyond_those_A": 3.28, "Voronoi_volume_A3": 17.7}, "top_over_its_two_ends_eV": {"r²SCAN": [0.4, 0.3]}, "top_over_the_lowest_form_eV": {"r²SCAN": 0.89}}, {"hop": 2, "between_forms": ["C", "D"], "atoms_that_move_A": [["Cu", 2.3]], "Cu_at_the_top": {"neighbours_A": {"Al": [2.4, 2.42, 2.43], "Zn": [2.4]}, "next_atom_beyond_those_A": 2.96, "Voronoi_volume_A3": 15.4, "Bader_charge_e": -1.31}, "top_over_its_two_ends_eV": {"r²SCAN": [0.85, 0.84]}, "top_over_the_lowest_form_eV": {"r²SCAN": 1.33}}], "lowest_route_in_any_direction": {"hops_in_a_repeat": 12, "repeat_A": 4.8, "highest_hop": 2, "migration_barrier_eV": {"r²SCAN": 1.33, "PBEsol": 1.28, "RPBE": 1.03}}}], "at_the_boundary": [{"defect": "Zn in place of Cu, with one Cu vacancy", "searched": {"PET-MAD": {"starts": 716, "forms": 567, "paths": 440}, "r²SCAN": {"forms": 22, "paths": 13, "further_tops_looked_at": 3}}, "forms": [{"form": "A", "Zn": {"height_A": 0.06, "neighbours_A": {"Cu": [2.46, 2.74], "Al": [2.49, 2.62, 2.65, 2.66, 2.74, 2.75, 2.83, 2.99, 3.09]}, "next_atom_beyond_those_A": 3.29, "Voronoi_volume_A3": 14.7, "from_the_nearest_Cu_site_A": 0.26}, "emptiest_Cu_site_before_it_was_emptied": {"height_A": 0.21, "neighbours_A": {"Al": [2.39, 2.44, 2.45, 2.52, 2.56, 2.6, 2.69], "Cu": [2.52, 2.74, 2.98]}, "next_atom_beyond_those_A": 3.19, "Voronoi_volume_A3": 13.1}, "nearest_atom_to_that_site_now_A": 2.1, "Zn_to_that_A": 3.48, "over_the_lowest_form_eV": {"r²SCAN": 0.0}}, {"form": "B", "Zn": {"height_A": 0.62, "neighbours_A": {"Cu": [2.52, 2.53, 2.6, 2.71], "Al": [2.52, 2.61, 2.61, 2.68, 2.8, 2.83, 2.89]}, "next_atom_beyond_those_A": 3.81, "Voronoi_volume_A3": 14.1, "from_the_nearest_Cu_site_A": 2.3}, "antisites": ["Al on Cu, 4.3 Å from the empty site", "Zn on Al, 2.5 Å from the empty site"], "element_of_the_empty_site": "Cu", "emptiest_Cu_site_before_it_was_emptied": {"height_A": 0.07, "neighbours_A": {"Al": [2.41, 2.54, 2.56, 2.61, 2.66, 2.69, 2.83, 2.87, 2.92], "Cu": [2.5, 2.89]}, "next_atom_beyond_those_A": 3.44, "Voronoi_volume_A3": 13.9}, "nearest_atom_to_that_site_now_A": 0.26, "Zn_to_that_A": 2.87, "host_atoms_well_off_their_sites": 1, "over_the_lowest_form_eV": {"r²SCAN": 0.06}}, {"form": "C", "Zn": {"height_A": 1.58, "neighbours_A": {"Cu": [2.47], "Al": [2.5, 2.51, 2.55, 2.58, 2.62, 2.69, 2.71, 2.75, 3.08]}, "next_atom_beyond_those_A": 4.0, "Voronoi_volume_A3": 13.8, "from_the_nearest_Cu_site_A": 0.08}, "emptiest_Cu_site_before_it_was_emptied": {"height_A": 0.21, "neighbours_A": {"Al": [2.39, 2.44, 2.45, 2.52, 2.56, 2.6, 2.69], "Cu": [2.52, 2.74, 2.98]}, "next_atom_beyond_those_A": 3.19, "Voronoi_volume_A3": 13.1}, "nearest_atom_to_that_site_now_A": 2.19, "Zn_to_that_A": 2.82, "over_the_lowest_form_eV": {"r²SCAN": 0.28}}, {"form": "D", "Zn": {"height_A": 1.52, "neighbours_A": {"Cu": [2.51, 2.69], "Al": [2.51, 2.52, 2.62, 2.63, 2.69, 2.73, 2.77, 2.8, 3.17]}, "next_atom_beyond_those_A": 4.02, "Voronoi_volume_A3": 14.0, "from_the_nearest_Cu_site_A": 0.04}, "emptiest_Cu_site_before_it_was_emptied": {"height_A": 0.07, "neighbours_A": {"Al": [2.41, 2.54, 2.56, 2.61, 2.66, 2.69, 2.83, 2.87, 2.92], "Cu": [2.5, 2.89]}, "next_atom_beyond_those_A": 3.44, "Voronoi_volume_A3": 13.9}, "nearest_atom_to_that_site_now_A": 2.2, "Zn_to_that_A": 5.08, "over_the_lowest_form_eV": {"r²SCAN": 0.43}}, {"form": "E", "Zn": {"height_A": 1.53, "neighbours_A": {"Al": [2.49, 2.52, 2.61, 2.63, 2.72, 2.74, 2.76, 2.83, 3.18], "Cu": [2.5, 2.63]}, "next_atom_beyond_those_A": 3.98, "Voronoi_volume_A3": 13.9, "from_the_nearest_Cu_site_A": 0.07}, "emptiest_Cu_site_before_it_was_emptied": {"height_A": 1.64, "neighbours_A": {"Al": [2.45, 2.51, 2.54, 2.59, 2.59, 2.63, 2.64, 2.65], "Cu": [2.47, 2.5, 2.98]}, "next_atom_beyond_those_A": 3.82, "Voronoi_volume_A3": 12.5}, "nearest_atom_to_that_site_now_A": 2.36, "Zn_to_that_A": 4.03, "over_the_lowest_form_eV": {"r²SCAN": 0.85}}, {"form": "F", "Zn": {"height_A": 0.59, "neighbours_A": {"Al": [2.41, 2.46, 2.51, 2.52, 2.68, 2.73, 3.12], "Cu": [2.51, 2.64, 3.02]}, "next_atom_beyond_those_A": 3.7, "Voronoi_volume_A3": 14.1, "from_the_nearest_Cu_site_A": 2.51}, "emptiest_Cu_site_before_it_was_emptied": {"height_A": 0.07, "neighbours_A": {"Al": [2.41, 2.54, 2.56, 2.61, 2.66, 2.69, 2.83, 2.87, 2.92], "Cu": [2.5, 2.89]}, "next_atom_beyond_those_A": 3.44, "Voronoi_volume_A3": 13.9}, "nearest_atom_to_that_site_now_A": 2.26, "Zn_to_that_A": 4.82, "host_atoms_well_off_their_sites": 2, "over_the_lowest_form_eV": {"r²SCAN": 0.89}}], "main_hops": [{"hop": 1, "between_forms": ["F", "D"], "atoms_that_move_A": [["Cu", 2.86], ["Zn", 2.5], ["Al", 1.44], ["Cu", 1.34]], "Zn_at_the_top": {"height_A": 0.52, "neighbours_A": {"Cu": [2.4, 2.66, 2.83], "Al": [2.44, 2.52, 2.58, 2.67, 2.67, 2.68]}, "next_atom_beyond_those_A": 3.2, "Voronoi_volume_A3": 14.3}, "top_over_its_two_ends_eV": {"r²SCAN": [1.06, 1.52]}, "top_over_the_lowest_form_eV": {"r²SCAN": 1.95}}, {"hop": 2, "between_forms": ["C", "E"], "atoms_that_move_A": [["Cu", 3.02]], "Cu_at_the_top": {"height_A": 1.35, "neighbours_A": {"Al": [2.3, 2.36, 2.4, 2.45, 2.59], "Zn": [2.51]}, "next_atom_beyond_those_A": 3.11, "Voronoi_volume_A3": 15.4}, "top_over_its_two_ends_eV": {"r²SCAN": [1.73, 1.17]}, "top_over_the_lowest_form_eV": {"r²SCAN": 2.01}}], "lowest_route_along_[1-10]": {"highest_hop": 2, "migration_barrier_eV": {"r²SCAN": 2.01, "PBEsol": 2.02, "RPBE": 1.68}}, "lowest_route_along_[11-1]": {"highest_hop": 2, "migration_barrier_eV": {"r²SCAN": 2.01, "PBEsol": 2.02, "RPBE": 1.68}}}], "result": {"in the perfect crystal": {"migration_barrier_eV": {"r²SCAN": 1.33, "PBEsol": 1.28, "RPBE": 1.03}}, "along [1-10]": {"migration_barrier_eV": {"r²SCAN": 2.01, "PBEsol": 2.02, "RPBE": 1.68}}, "along [11-1]": {"migration_barrier_eV": {"r²SCAN": 2.01, "PBEsol": 2.02, "RPBE": 1.68}}, "segregation_energy_eV_negative_if_bound": {"r²SCAN": -0.87, "PBEsol": -0.88, "RPBE": -0.76}, "easiest_top_over_the_lowest_state_in_the_perfect_crystal_eV": {"r²SCAN": 1.14, "PBEsol": 1.14, "RPBE": 0.91}, "easiest_direction_less_the_perfect_crystal_eV": {"r²SCAN": 0.68, "PBEsol": 0.74, "RPBE": 0.65}, "agreement": "The methods agree on the sign. In r²SCAN, PBEsol and RPBE the migration barrier is higher along the boundary. They span 0.09 eV, or 12% of the largest.", "with_the_segregation_energy_counted": {"about": "That difference plus the segregation energy is the change in the activation energy of the flux that this defect carries, while it's dilute and in equilibrium with the perfect crystal. A strongly bound one soon fills its sites, and then gains less. Another defect may carry more.", "easiest_direction_less_the_perfect_crystal_eV": {"r²SCAN": -0.19, "PBEsol": -0.14, "RPBE": -0.11}, "agreement": "The methods agree on the sign. In r²SCAN, PBEsol and RPBE that flux has a lower activation energy along the boundary. They span 0.08 eV, or 42% of the largest."}, "log10_rates": {"about": "The common logarithm of (kT/h) exp(−E/kT), per second, with that migration barrier as E. The prefactor is assumed, and entropies and correlation are left out, so it may be off by a few powers of ten. It's for a defect that is already there.", "at_100_C": {"easiest direction": {"r²SCAN": -14.3, "PBEsol": -14.4, "RPBE": -9.8, "spread": 4.6}, "perfect crystal": {"r²SCAN": -5.1, "PBEsol": -4.4, "RPBE": -1.0, "spread": 4.1}}, "at_400_C": {"easiest direction": {"r²SCAN": -1.9, "PBEsol": -2.0, "RPBE": 0.6, "spread": 2.6}, "perfect crystal": {"r²SCAN": 3.2, "PBEsol": 3.6, "RPBE": 5.4, "spread": 2.2}}}}, "structures": {"of": "Zn in place of Cu, with one Cu vacancy, at the boundary, relaxed in r²SCAN", "cell_A": [[8.4873, 4.8752, 0.0], [0.0, 9.7504, 0.0], [0.0, 0.0, 24.1337]], "boundary_at_z_A": 12.07, "symbols": "Al Al Al Al Al Al Al Al Al Al Al Al Al Al Al Cu Cu Cu Cu Cu Cu Cu Cu Cu Cu Cu Al Al Al Al Al Al Al Al Al Al Al Al Al Al Al Al Al Al Al Al Al Al Al Al Al Al Al Al Al Al Al Al Al Al Al Al Al Al Al Al Al Al Al Al Al Al Al Al Al Al Al Al Al Al Al Al Al Al Al Al Al Al Al Al Al Al Al Al Al Al Al Al Al Al Al Al Al Cu Cu Cu Cu Cu Cu Cu Cu Cu Cu Cu Cu Cu Cu Cu Cu Cu Cu Cu Cu Cu Cu Cu Cu Cu Cu Cu Cu Cu Cu Cu Cu Cu Zn", "lowest_form_A": [[5.26, 6.21, 0.24], [5.37, 11.35, 0.3], [1.02, 3.48, 0.87], [1.04, 8.43, 1.06], [6.68, 4.68, 1.79], [3.84, 9.62, 1.83], [6.82, 9.65, 1.85], [3.94, 4.65, 1.85], [4.6, 9.84, 22.17], [7.44, 8.48, 22.81], [7.35, 13.24, 23.09], [3.24, 3.05, 23.46], [3.14, 7.98, 23.46], [8.26, 5.86, 23.91], [8.46, 10.73, 23.94], [2.21, 10.49, 0.03], [5.4, 8.66, 0.21], [7.33, 7.24, 1.54], [7.44, 12.09, 1.56], [3.24, 7.19, 1.64], [3.24, 2.31, 1.65], [5.28, 12.27, 22.18], [5.28, 7.36, 22.19], [1.08, 7.25, 22.24], [1.07, 2.35, 22.29], [2.49, 5.52, 24.07], [1.13, 5.88, 2.4], [1.09, 1.11, 2.41], [5.34, 12.12, 3.08], [5.32, 7.29, 3.1], [8.25, 13.32, 3.77], [8.25, 8.42, 3.79], [2.42, 3.53, 3.83], [2.44, 8.4, 3.83], [5.35, 4.73, 4.46], [5.35, 9.61, 4.47], [1.1, 1.21, 5.22], [1.11, 6.09, 5.23], [6.71, 7.27, 5.87], [6.7, 12.15, 5.88], [3.99, 7.24, 5.9], [3.99, 2.37, 5.91], [1.1, 8.44, 6.53], [1.1, 3.56, 6.54], [5.34, 4.9, 7.29], [5.35, 9.78, 7.31], [8.28, 11.0, 7.94], [8.31, 6.13, 7.92], [2.47, 10.94, 8.0], [2.44, 6.06, 7.99], [5.35, 7.25, 8.62], [5.35, 12.12, 8.65], [1.09, 8.63, 9.33], [1.09, 3.75, 9.34], [6.75, 9.85, 9.86], [6.69, 5.02, 9.77], [3.83, 9.63, 10.12], [3.8, 4.8, 10.13], [1.11, 6.23, 10.99], [1.13, 1.36, 10.99], [5.24, 11.41, 11.43], [5.25, 6.69, 11.39], [0.16, 8.8, 11.87], [0.13, 3.91, 11.88], [3.11, 8.06, 12.41], [3.12, 3.19, 12.41], [7.44, 11.11, 13.06], [7.45, 6.27, 13.03], [1.81, 9.95, 13.83], [4.43, 5.08, 13.9], [1.76, 5.07, 13.81], [4.52, 9.92, 13.85], [7.36, 8.7, 14.47], [7.38, 13.59, 14.48], [3.14, 2.5, 15.18], [3.14, 7.38, 15.18], [0.24, 1.32, 15.83], [0.23, 6.2, 15.83], [6.03, 11.09, 15.87], [6.04, 6.21, 15.86], [3.13, 9.89, 16.52], [3.13, 5.02, 16.53], [7.38, 13.41, 17.29], [7.37, 8.54, 17.28], [1.77, 7.36, 17.93], [1.78, 2.48, 17.92], [4.49, 7.38, 17.96], [4.49, 12.26, 17.96], [7.38, 6.2, 18.58], [7.38, 11.06, 18.59], [3.13, 9.73, 19.35], [3.13, 4.85, 19.36], [0.2, 3.62, 19.99], [0.22, 8.5, 20.0], [6.04, 3.68, 20.05], [6.03, 8.57, 20.06], [3.13, 7.39, 20.68], [3.13, 2.5, 20.69], [7.38, 5.94, 21.38], [7.39, 10.93, 21.4], [1.72, 4.75, 21.91], [1.76, 9.66, 21.92], [4.55, 4.93, 22.08], [7.45, 6.04, 3.75], [7.49, 10.92, 3.8], [3.23, 6.0, 3.82], [3.22, 10.89, 3.84], [7.47, 4.84, 5.85], [7.47, 9.71, 5.88], [3.23, 9.68, 5.91], [3.22, 4.8, 5.91], [7.48, 13.38, 7.95], [7.48, 8.5, 7.96], [3.23, 8.48, 8.0], [3.23, 3.61, 8.02], [3.22, 2.35, 10.14], [3.19, 7.23, 10.14], [7.41, 7.37, 10.24], [7.39, 12.28, 10.25], [6.15, 9.05, 12.07], [1.05, 7.43, 13.66], [1.06, 2.54, 13.66], [5.24, 7.42, 13.72], [5.24, 12.32, 13.72], [1.01, 8.62, 15.83], [1.0, 3.74, 15.83], [5.25, 8.63, 15.88], [5.26, 3.76, 15.87], [1.01, 9.8, 17.92], [1.01, 4.92, 17.92], [5.26, 4.94, 17.96], [5.25, 9.82, 17.97], [1.0, 1.24, 20.01], [1.0, 6.12, 20.01], [5.26, 6.15, 20.05], [5.25, 11.01, 20.07], [6.03, 4.14, 12.0]], "top_of_the_easiest_route_A": [[5.26, 6.21, 0.24], [5.37, 11.35, 0.3], [1.02, 3.48, 0.87], [1.04, 8.43, 1.06], [6.68, 4.68, 1.79], [3.84, 9.62, 1.83], [6.82, 9.65, 1.85], [3.94, 4.65, 1.85], [4.6, 9.84, 22.17], [7.44, 8.48, 22.81], [7.35, 13.24, 23.09], [3.24, 3.05, 23.46], [3.14, 7.98, 23.46], [8.26, 5.86, 23.91], [8.46, 10.73, 23.94], [2.21, 10.49, 0.03], [5.4, 8.66, 0.21], [7.33, 7.24, 1.54], [7.44, 12.09, 1.56], [3.24, 7.19, 1.64], [3.24, 2.31, 1.65], [5.28, 12.27, 22.18], [5.28, 7.36, 22.19], [1.08, 7.25, 22.24], [1.07, 2.35, 22.29], [2.49, 5.52, 24.07], [1.12, 5.88, 2.39], [1.08, 1.11, 2.4], [5.35, 12.12, 3.08], [5.32, 7.28, 3.09], [8.25, 13.32, 3.77], [8.25, 8.42, 3.79], [2.42, 3.52, 3.82], [2.44, 8.4, 3.81], [5.35, 4.73, 4.46], [5.36, 9.6, 4.45], [1.09, 1.2, 5.21], [1.12, 6.07, 5.22], [6.72, 7.25, 5.88], [6.72, 12.14, 5.87], [4.01, 7.22, 5.86], [4.01, 2.36, 5.88], [1.1, 8.42, 6.49], [1.1, 3.54, 6.52], [5.35, 4.89, 7.29], [5.37, 9.74, 7.28], [8.27, 10.98, 7.95], [8.26, 6.09, 7.96], [2.44, 10.93, 7.94], [2.46, 6.03, 7.96], [5.38, 7.21, 8.65], [5.38, 12.08, 8.62], [1.14, 8.65, 9.27], [1.11, 3.64, 9.29], [6.82, 9.79, 9.91], [6.67, 4.94, 9.85], [4.04, 9.68, 9.81], [3.8, 4.76, 10.13], [1.12, 6.13, 10.61], [1.19, 1.29, 10.87], [5.29, 11.37, 11.41], [5.21, 6.61, 11.5], [0.27, 8.74, 11.81], [0.27, 3.92, 11.86], [3.05, 8.67, 12.03], [3.14, 2.99, 12.39], [7.55, 11.1, 12.94], [7.57, 6.24, 12.8], [1.89, 10.07, 13.92], [4.75, 4.8, 13.72], [1.96, 4.98, 13.86], [4.64, 9.78, 13.83], [7.33, 8.61, 14.46], [7.36, 13.62, 14.45], [3.19, 2.51, 15.16], [3.11, 7.41, 15.63], [0.15, 1.36, 15.84], [0.24, 6.18, 15.85], [6.05, 11.05, 15.88], [5.91, 6.22, 15.81], [3.14, 9.97, 16.55], [3.14, 4.91, 16.61], [7.38, 13.41, 17.28], [7.37, 8.55, 17.28], [1.74, 7.39, 17.98], [1.78, 2.49, 17.94], [4.5, 7.39, 18.01], [4.5, 12.25, 17.98], [7.37, 6.21, 18.57], [7.38, 11.07, 18.6], [3.12, 9.74, 19.36], [3.14, 4.85, 19.4], [0.2, 3.62, 20.01], [0.2, 8.52, 20.01], [6.04, 3.68, 20.06], [6.03, 8.57, 20.08], [3.13, 7.4, 20.7], [3.12, 2.5, 20.7], [7.38, 5.94, 21.38], [7.39, 10.93, 21.4], [1.72, 4.75, 21.92], [1.76, 9.66, 21.92], [4.54, 4.93, 22.08], [7.45, 6.03, 3.74], [7.49, 10.92, 3.8], [3.22, 6.0, 3.8], [3.22, 10.89, 3.82], [7.47, 4.82, 5.85], [7.48, 9.69, 5.88], [3.24, 9.68, 5.87], [3.23, 4.78, 5.88], [7.49, 13.37, 7.95], [7.48, 8.47, 7.97], [3.22, 8.43, 7.9], [3.25, 3.59, 7.98], [3.26, 2.32, 10.09], [3.25, 7.23, 10.07], [7.42, 7.32, 10.29], [7.42, 12.23, 10.22], [6.29, 8.87, 12.14], [6.36, 4.0, 12.07], [1.07, 2.57, 13.7], [3.72, 6.84, 13.42], [5.33, 12.18, 13.71], [0.96, 8.66, 15.81], [1.01, 3.76, 15.84], [5.26, 8.61, 15.88], [5.28, 3.72, 15.89], [1.0, 9.82, 17.92], [1.0, 4.91, 17.96], [5.27, 4.93, 17.97], [5.26, 9.83, 17.99], [0.99, 1.25, 20.02], [1.0, 6.12, 20.02], [5.26, 6.15, 20.05], [5.26, 11.02, 20.08], [1.29, 7.42, 13.67]]}, "notes_on_the_results": {"doubts": ["For Zn in place of Cu, with one Cu vacancy, at the boundary: its route along [1-10] passes a form with an atom on another element's site, and such routes weren't sought systematically.", "For Zn in place of Cu, with one Cu vacancy, at the boundary: its route along [11-1] passes a form with an atom on another element's site, and such routes weren't sought systematically.", "For Zn in place of Cu, with one Cu vacancy, in the perfect crystal: its route in any direction passes a form with an atom on another element's site, and such routes weren't sought systematically."]}, "run_times": ["search for forms and paths on the learned potential PET-MAD (137 atoms): 4,720 s on 16 vCPUs (Intel Xeon).", "r²SCAN relaxations of forms, paths and saddles in the DFT code, 10 runs (137 atoms): 17 to 156 s each on one H100.", "force constants on the learned potential PET-MAD, from which DFT's optimiser starts, 9 runs (137 atoms): 47 to 254 s each on 8 vCPUs (AMD EPYC, Intel Xeon).", "search for forms and paths on the learned potential PET-MAD, 9 runs (95 to 137 atoms): 2 to 3,583 s each on 8 vCPUs (AMD EPYC, Intel Xeon).", "r²SCAN single point, with a search for lower electronic states, in the DFT code, 8 runs (137 atoms): 28 to 39 s each on one H100.", "PBEsol stresses of the perfect crystal, for its lattice, in the DFT code (6 atoms): 51 s on 16 vCPUs (AMD EPYC).", "PBEsol single point, with a search for lower electronic states, in the DFT code, 4 runs (137 atoms): 15 to 28 s each on one H100.", "RPBE stresses of the perfect crystal, for its lattice, in the DFT code (6 atoms): 49 s on 16 vCPUs (AMD EPYC).", "RPBE single point, with a search for lower electronic states, in the DFT code, 5 runs (137 to 138 atoms): 16 to 19 s each on one H100.", "r²SCAN single point, with a search for lower electronic states, in the DFT code (138 atoms): 25 s on one H200.", "PBEsol single point, with a search for lower electronic states, in the DFT code (138 atoms): 15 s on one H200.", "r²SCAN relaxations of forms, paths and saddles in the DFT code, 10 runs (95 atoms): 190 to 369 s each on 8 vCPUs (AMD EPYC 9755).", "r²SCAN single point, with a search for lower electronic states, in the DFT code, 8 runs (95 to 96 atoms): 247 to 468 s each on 8 vCPUs (AMD EPYC, AMD EPYC 9755).", "PBEsol single point, with a search for lower electronic states, in the DFT code, 4 runs (95 to 96 atoms): 120 to 174 s each on 8 vCPUs (AMD EPYC, AMD EPYC 9755).", "RPBE single point, with a search for lower electronic states, in the DFT code, 4 runs (95 to 96 atoms): 129 to 234 s each on 8 vCPUs (AMD EPYC, AMD EPYC 9755)."]}